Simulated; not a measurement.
{"formula": "La2NiMnO6", "space_group": "P2_1/c", "property": "surface energy and band edges", "of": {"face": "(0 1 0)", "termination": "2 O, with La2NiMnO2 at 1.23 Å beneath it as cut"}, "method": {"name": "r²SCAN+U (U = 2.4 eV on Ni and 1.7 eV on Mn) on a slab, with HSE06 for the band edges that are marked so", "program": "dft", "known_error": "Magnets with a gap are untested, and on ten faces of other crystals ionisation energies were on average 0.8 eV too low in r²SCAN and 0.4 eV off in HSE06, and up to 1.7 and 1.1 too low. No slab in those tests had a U."}, "notes": ["The slab was started in the crystal's magnetic order, and no other was tried at the face.", "The band edges are the crystal's own, and leave out the face's states in the gap.", "The moments are sizes, for each element's outermost atoms, however deep those lie. Each is within a sphere whose radius is about 0.4 of its atom's shortest bond, so a change in that bond at the face changes the value by that alone.", "The cut parts a slightly buckled plane of atoms, and a face that ends in the whole plane can have very different values.", "The cut breaks 18.7 La–O (2.60 to 2.93 Å), 4.7 Mn–O (1.91 Å) and 4.7 Ni–O (2.03 Å) bonds per nm², for the two new faces together.", "With a U, the d or f electrons at a face may have several states, and no other was sought.", "The slab is bare and stoichiometric. A learned potential (PET-OMat) chose its cut and starting positions, from which r²SCAN+U relaxed it, with its middle held. A reconstruction may have been missed.", "The remaining notes are on the crystal's structure and ground state.", "In our tests on oxides, the gap in r²SCAN with a U missed measured ones by 0.5 eV on average, and was about as often too wide as too narrow.", "r²SCAN+U can choose the wrong magnetic order, or give one to a crystal that really has none."], "values": {"surface_energy_J_per_m2": 1.45, "ionisation_energy_eV": 5.97, "electron_affinity_eV": 4.19, "ionisation_energy_hse06_eV": 6.5, "electron_affinity_hse06_eV": 3.81, "gap_at_face_eV": 1.24, "filled_surface_states_above_valence_top_eV": 0.13, "empty_surface_states_below_conduction_bottom_eV": 0.42, "tensile_surface_stress_averaged_over_directions_N_per_m": 0.8, "outer_atoms_move_out_from_slab_middle_A": {"O": -0.26}, "moment_within_spheres_of_topmost_atoms_μB": {"Ni": 1.61, "Mn": 2.61}, "their_moment_within_spheres_in_the_crystal_μB": {"Ni": 1.64, "Mn": 2.73}}, "structure": {"cell": {"a": 5.51, "b": 5.472, "c": 9.492, "beta": 125.33}, "sites": [["La", "4e", 0.2546, 0.0223, 0.7498], ["Ni", "2a", 0, 0, 0], ["Mn", "2d", 0.5, 0, 0.5], ["O", "4e", 0.1911, 0.0081, 0.2585], ["O", "4e", 0.2708, 0.7181, 0.036], ["O", "4e", 0.3199, 0.2324, 0.0362]], "relaxed_in": "r²SCAN+U (U = 2.4 eV on Ni and 1.7 eV on Mn)", "starting_structure": "a calculated one from the Materials Project", "slab": {"atoms": 60, "thickness_A": 16.4, "surface_cell": {"a": 5.51, "b": 7.74, "gamma": 89.8}}}, "ground_state": {"method": "r²SCAN+U", "program": "dft", "energy_above_hull_meV_per_atom": 0, "magnetic_order": "ferromagnetic"}, "run_times": {"this_property": ["The learned potential PET-OMat, first guess at the structure, which DFT may not use (20 atoms): 8 s on 4 vCPUs (AMD EPYC).", "The learned potential PET-OMat, screening and relaxations of candidate slabs, 3 runs (at most 96 atoms): from 63 s (1 face) to 6.2 min (14 faces) on 16 vCPUs, summing to 8.3 min.", "r²SCAN+U relaxation in a fixed cell, 6 runs (spin-polarised, cell with vacuum): from 38 s (40 atoms, 9 k-points, 6 steps) to 3.2 min (120 atoms, 6 k-points, 5 steps) on 16 vCPUs, summing to 8.6 min.", "r²SCAN+U single point, 11 runs (spin-polarised): from 10 s (20 atoms, 60 k-points) to 1.9 min (60 atoms, 12 k-points, cell with vacuum) on 16 vCPUs, summing to 8.3 min.", "r²SCAN+U single point (20 atoms, 54 k-points, spin-polarised): 26 s on 4 vCPUs (AMD EPYC).", "r²SCAN+U single point with band energies, 3 runs (spin-polarised, cell with vacuum): from 1.8 min (60 atoms, 12 k-points, bands at 22 k-points) to 3.1 min (120 atoms, 6 k-points, bands at 17 k-points) on 16 vCPUs (AMD EPYC), summing to 6.9 min.", "r²SCAN+U single point with band energies (20 atoms, 32 k-points, bands at 1 k-point, spin-polarised): 19 s on 4 vCPUs (AMD EPYC).", "HSE06 single point with band energies (20 atoms, 32 k-points, bands at 3 k-points, spin-polarised): 54 s on 16 vCPUs (AMD EPYC).", "HSE06 single point, 3 runs (spin-polarised, cell with vacuum): from 3.6 min (40 atoms, 6 k-points) to 6.1 min (80 atoms, 4 k-points) on 16 vCPUs, summing to 15 min.", "Together these used 13 vCPU-hours.", "These runs were for 3 cuts of its faces together."]}}